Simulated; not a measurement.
{"formula": "Ba6SeS3Br2", "space_group": "C2/m", "property": "band gap", "method": {"name": "HSE06, without phonons or spin–orbit coupling", "program": "dft", "known_error": "In our tests HSE06 closed several narrow gaps, of up to 0.3 eV, and an optical one of 0.75 eV. A zero can also be false where the real crystal has a lower symmetry."}, "notes": ["The calculation keeps the crystal's symmetry, so it could miss a gap that needs orbitals or charges to order, or atoms to pair."], "values": {"band_gap_eV": 0.0}, "structure": {"cell": {"a": 7.881, "b": 13.648, "c": 7.972, "beta": 109.18}, "sites": [["Ba", "4i", 0.2347, 0, 0.7305], ["Ba", "8j", 0.2475, 0.3376, 0.7297], ["Se", "2a", 0, 0, 0], ["S", "2d", 0, 0.5, 0.5], ["S", "4h", 0, 0.1683, 0.5], ["Br", "4g", 0, 0.3334, 0]], "relaxed_in": "r²SCAN+rVV10", "starting_structure": "a calculated one from the Alexandria database"}, "ground_state": {"method": "r²SCAN+rVV10", "program": "dft", "energy_above_hull_meV_per_atom": 0, "band_gap_eV": 0.0, "magnetic_order": "none"}, "run_times": {"this_property": ["HSE06 single point with band energies (12 atoms, 36 k-points, bands at 8 k-points): 4.4 min on 16 vCPUs (Intel Xeon)."]}}